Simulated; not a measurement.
{"formula": "V(SO4)2", "space_group": "C2/m", "property": "magnetic ordering temperature, exchange couplings and magnons", "method": {"name": "r²SCAN+U+rVV10 (U = 1 eV on V) fit to collinear orders' energies, with a classical Monte Carlo", "program": "The DFT code and UppASD 6.0.2", "known_error": "On oxides and fluorides with a U it was mostly too low, and came within a quarter of the measured ordering temperature for 7 of 9 in our first test but only 1 of 11 in a second, where it gave 0.1 to 2 times the measured one, and it was far too high for a ferromagnetic iodide."}, "notes": ["These values belong to the calculated collinear order, which may well not be the real one, and another order would have others.", "The couplings are from the energies of collinear orders, with the relaxed crystal held. 10 runs were made, in cells of up to 22 atoms. The k-meshes have 32 to 36 points.", "The model leaves out anisotropy, which can hold a collinear order against a small gain.", "The Curie–Weiss temperature is much rougher than an ordering temperature, and can have the wrong sign where couplings compete.", "A coupling's neighbours are the number of such pairs that an atom of its first site has, on average.", "With the same couplings, quantum spins S would have mean-field and Curie–Weiss temperatures (S + 1)/S times as large as these classical ones.", "With a U the couplings and magnons may still be too strong. Classical spins order too low, which can hide that in the temperature.", "The remaining notes are on the crystal's structure and ground state.", "r²SCAN+U+rVV10 can choose the wrong magnetic order, or give one to a crystal that really has none.", "A U can give moments to a compound with one d electron that really has none, as it does the metal SrVO₃, and VO₂, whose ions really pair."], "caution": "Some of these results are doubtful; see the notes after them.", "structure": {"cell": {"a": 9.191, "b": 6.614, "c": 4.558, "beta": 99.3}, "sites": [["V", "2a", 0, 0, 0], ["S", "4i", 0.1989, 0, 0.6601], ["O", "4i", 0.1552, 0, 0.3265], ["O", "4i", 0.3542, 0, 0.7375], ["O", "8j", 0.1191, 0.1747, 0.7811]], "relaxed_in": "r²SCAN+U+rVV10 (U = 1 eV on V)", "starting_structure": "a calculated one from the Alexandria database"}, "values": {"curie_temperature_K": null, "mean_field_temperature_K": null, "curie_weiss_temperature_K": -0.18, "model_keeps_the_order": false, "magnon_bandwidth_meV": null, "mean_spins_with_what_they_induce_μB": {"V": 1.0}, "chief_couplings": [{"pair": "V–V", "distance_Å": 4.56, "neighbours": 2, "J_meV": -0.09}, {"pair": "V–V", "distance_Å": 5.66, "neighbours": 4, "J_meV": 0.03}, {"pair": "V–V", "distance_Å": 6.61, "neighbours": 2, "J_meV": 0.0}, {"pair": "V–V", "distance_Å": 6.79, "neighbours": 4, "J_meV": 0.01}, {"pair": "V–V", "distance_Å": 8.03, "neighbours": 4, "J_meV": 0.0}]}, "ground_state": {"method": "r²SCAN+U+rVV10", "program": "dft", "energy_above_hull_meV_per_atom": 70, "magnetic_order": "ferromagnetic", "kind_of_order_is_decided_in_this_method": false}, "notes_on_the_results": {"notes": ["They are fitted to E = −Σ J e·e over pairs of unit vectors, so a positive J favours parallel spins. There are 5 couplings, out to 8.0 Å, which take in those of longer bonds. The fit has no separate term for one bond within that reach, at 7.72 Å, so its coupling is either missing or taken in by others. They have as many terms as there are energies, so nothing tests the fit. One of the orders lies 0.16 meV per spin below the calculated order.", "All of one atom's couplings add up to: V −0.05 meV.", "Cooled in UppASD, the model ends in another collinear order, 0.16 meV per spin below this order. In that state the V–V pairs at 4.56 Å that are parallel in this order have a mean cosine of −1.00, and the V–V pairs at 6.79 Å that are parallel in this order have a mean cosine of −1.00.", "In a classical Monte Carlo (UppASD) the cooled state orders at 0.67 K, against 1.1 K in mean field. Since that state isn't the collinear order that was calculated, neither of its temperatures is given as a value.", "The remaining notes are on the crystal's structure and ground state.", "The crystal lies 70 meV per atom above another structure of this formula, one from the Materials Project in space group Pbca.", "The magnetic order is undecided, since the lowest states are too close to rank with confidence.", "The gap depends on the order: in r²SCAN+U+rVV10 and on the same k-points, another state, with opposed spins and no net moment, has a gap that is 0.22 eV wider."]}, "run_times": {"this_property": ["r²SCAN+U+rVV10 single point, 10 runs (22 atoms, spin-polarised): from 6 s to 14 s (both of those: 32 k-points) on 16 vCPUs (Intel Xeon), summing to 89 s.", "UppASD, classical Heisenberg Monte Carlo temperature scan with the model's ground state (1 spin and 8 couplings per cell, supercells of some thousands of spins): 16 s on 16 vCPUs (Intel Xeon).", "Together these used 28 vCPU-minutes."]}}